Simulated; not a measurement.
{"formula": "Na2O", "space_group": "Fm-3m", "property": "lattice thermal conductivity", "of": {"temperature_K": 600}, "method": {"name": "the phonons' Boltzmann equation with three-phonon, four-phonon and isotope scattering, and wave-like tunnelling between branches, on forces from r²SCAN", "program": "The DFT code, phono3py 4.13 and FourPhonon 1.3, with our own scripts for the force constants", "known_error": "In our tests near 300 K, some in PBEsol, crystals that were too anharmonic for this method or had imaginary modes came out at 0.3 to 4 times the measured value."}, "notes": ["Wavevectors q are in the reciprocal axes of the conventional cell.", "The remaining notes are on the crystal's structure and ground state.", "The gap in r²SCAN is typically 20 to 30% too narrow, by our tests."], "caution": "Some of these results are doubtful; see the notes after them.", "values": {"conductivity_W_per_m_K": null}, "structure": {"cell": {"a": 5.498}, "sites": [["Na", "8c", 0.25, 0.25, 0.25], ["O", "4a", 0, 0, 0]], "relaxed_in": "r²SCAN", "starting_structure": "a measured one from the Crystallography Open Database"}, "ground_state": {"method": "r²SCAN", "program": "dft", "energy_above_hull_meV_per_atom": 0, "magnetic_order": "none"}, "notes_on_the_results": {"notes": ["The conductivity isn't settled, since in displacements as large as thermal motion's at 600 K the cubic forces are 32.2% of the harmonic ones, and we trust force constants of the lattice at rest only up to 30%. The fitted force constants give no imaginary phonon.", "Its phonons' widths are on average 10.8% of their frequencies, where we trust this perturbation theory only up to 8%. The solution itself came to 4.56 W/(m K), as a mean over directions. That and the figures below may be far off, and count as no values. In our tests, crystals that were too anharmonic mostly came out at 0.4 to 0.9 times their measured conductivities, but CuI at 4 times. The force constants were fitted to the forces in 70 randomly displaced supercells, with Born charges found by perturbation theory with r²SCAN.", "The heat capacity is 2.90 MJ/(m³ K). In displacements as large as classical thermal motion's, the cubic forces are 32% of the harmonic ones. The strongest bonds set that figure, which says little of a loosely held atom. Over all the modes, most of which carry little heat, the phonons' widths are on average 10.8% of their frequencies. Four-phonon collisions make 22% of the scattering of those that carry the heat.", "Half of the heat is carried by phonons below 121 cm⁻¹, and nine tenths below 233, in a spectrum that reaches 448. Half is carried by free paths of over 6.9 nm, in modes that hold 2.6% of the heat capacity. Half is carried by phonons that are faster than 3.9 km/s, and half by those that live longer than 1.8 ps. These medians follow whichever modes still carry the heat, so more scattering can raise them.", "By frequency, in steps of 50 cm⁻¹ from zero, the shares of the heat are 20, 21, 25, 14, 15 and 4%, with 2% above 300. By branch, counted from the lowest at each wavevector, the first 6 carry 16, 39, 25, 12, 3 and 3%, and the other 3 together 2%.", "These are the 8 modes with the largest shares of the heat on this mesh of 4,913 wavevectors, each with its number of equivalent wavevectors, its frequency, speed and lifetime, and their joint share: branch 1 at q = (1/17, 1/17, 1/17), ×8, 25 cm⁻¹, 4.0 km/s, 27 ps, 3.1%; branch 2 at q = (1/17, 1/17, 1/17), ×8, 25 cm⁻¹, 4.0 km/s, 27 ps, 3.1%; branch 2 at q = (3/17, 3/17, 1/17), ×24, 66 cm⁻¹, 4.2 km/s, 12 ps, 2.9%; branch 2 at q = (2/17, 2/17, 0), ×12, 43 cm⁻¹, 4.3 km/s, 17 ps, 2.6%; branch 3 at q = (1/17, 1/17, 1/17), ×8, 38 cm⁻¹, 6.0 km/s, 9.6 ps, 2.5%; branch 3 at q = (2/17, 0, 0), ×6, 48 cm⁻¹, 6.7 km/s, 11 ps, 2.5%; branch 3 at q = (3/17, 1/17, 1/17), ×24, 76 cm⁻¹, 6.4 km/s, 3.7 ps, 2.2%; branch 2 at q = (4/17, 4/17, 2/17), ×24, 88 cm⁻¹, 4.0 km/s, 7.2 ps, 1.5%. The modes nearest Γ also stand for the longer waves that the mesh misses, so their shares, and those of the lowest frequencies, depend on the mesh. The four-phonon rates are sampled at random, so the lifetime and share of a mode that is scattered mostly that way can be far off.", "It would be 27% higher without four-phonon scattering, the same with one isotope of each element, and the same by relaxation times. Tunnelling between modes gives 10% of it, or 0.43 W/(m K), which is left out of the shares of the heat above. Our own correction for the longest sound waves, which phono3py's mesh samples poorly, gives 6% of the conductivity. In grains of 100 nm, whose walls scatter every phonon, it is 3.93 W/(m K), or 86% as much. That includes 0.43 W/(m K) of tunnelling, which was calculated again with the walls' scattering added to the modes' widths. Of the heat in those grains, tunnelling aside, half is carried below 131 cm⁻¹ and nine tenths below 240, and the lowest three branches carry 77%. Tunnelling isn't calculated again for the mean values without four-phonon scattering and with one isotope of each element, but is held at 0.43 W/(m K).", "By the fitted force constants, the lowest optical mode at Γ is 245 cm⁻¹, with 100% of its kinetic energy on Na; and the lowest mode of the waves that double the cell, at X, is 112 cm⁻¹, moving the atoms mostly along the wavevector, with 100% of its kinetic energy on Na. A mode can be low because its atoms are heavy, so these shares needn't show which atom is held most loosely.", "At 600 K its phonons are strongly damped. Heat then also shifts their frequencies, which is left out, and can change the value by a third or more.", "A separate calculation of its harmonic spectrum, by frozen waves, found no imaginary mode at its own wavevectors."]}, "run_times": {"this_property": ["Drawing of randomly displaced supercells: 1 s on 4 vCPUs (AMD EPYC).", "r²SCAN single point, 72 runs: from 5 s (18 atoms, 2×2×2 k-mesh) to 16 s (30 atoms, 16 k-points) on 4 vCPUs (AMD EPYC), summing to 10 min.", "r²SCAN single point, 2 runs (30 atoms, 24 k-points): 9 to 11 s each on 16 vCPUs (AMD EPYC).", "r²SCAN DFPT permittivity and Born charges with their ground state (3 atoms, 7×7×7 k-mesh, further k-points of its own for the field's response): 5 s on 4 vCPUs (AMD EPYC).", "phono3py and FourPhonon, phonon Boltzmann transport with three-phonon scattering and randomly sampled four-phonon processes, after a fit of force constants to given forces (3 atoms, 4,913 three-phonon q-points): 2.3 min on 16 vCPUs (AMD EPYC).", "Together these used 84 vCPU-minutes."]}}